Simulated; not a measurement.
{"formula": "AgCoCrF6", "space_group": "P-31c", "property": "dielectric response", "method": {"name": "r²SCAN+U (U = 2.3 eV on Co and 1 eV on Cr) finite displacements for the vibrations and the Born charges, by forces and Berry phases, and HSE06 perturbation theory for the electronic permittivity, at 0 K, in its magnetic order", "program": "dft", "known_error": "In our tests of this method on magnetic insulators in which HSE06 gave a value, most of them with a U, the electronic permittivity was typically 5% from the measured one (12 crystals, whose mean errors reached 10%), and the static one typically 7% (15, many measured at room temperature, whose mean errors reached 21%)."}, "notes": ["Perturbation theory here doesn't take r²SCAN with spin, so the electronic permittivity is HSE06's, on the same structure.", "The indices and the reflectance, at normal incidence, hold well below the gap and above the vibrations, and the polarisability is by Clausius and Mossotti's relation. A single permittivity is a mean over directions, and the single index and the reflectance follow from the mean electronic permittivity. The principal indices are listed lowest first, and the birefringence is their spread.", "Tensors have x along a and y in the plane of a and b, and a Born tensor is that of the atom at its site's listed position, with a row for each direction of the field.", "The listed frequencies are harmonic, at Γ and transverse, with each degenerate set given once. Stability away from Γ wasn't calculated.", "The remaining notes are on the crystal's structure and ground state.", "In our tests on five chlorides and bromides, the gap in r²SCAN with a U was up to 1.5 eV too narrow. We have tested no fluoride, whose gap may be several eV too narrow.", "r²SCAN+U can choose the wrong magnetic order, or give one to a crystal that really has none."], "caution": "The crystal's structure or ground state is in some doubt; see the notes after the results.", "values": {"static_permittivity": 5.48, "electronic_permittivity": 2.39, "ionic_permittivity": 3.09, "refractive_index": 1.55, "principal_refractive_indices": [1.51, 1.565, 1.565], "birefringence": 0.055, "reflectance_below_the_gap": 0.046, "electronic_polarisability_Å3_per_formula_unit": 9.38, "static_permittivity_tensor": [[5.55, 0, 0], [0, 5.55, 0], [0, 0, 5.35]], "electronic_permittivity_tensor": [[2.45, 0, 0], [0, 2.45, 0], [0, 0, 2.28]], "born_charges_e": [{"site": "Ag", "mean": 1.4, "tensor": [[1.31, 0, 0], [0, 1.31, 0], [0, 0, 1.57]]}, {"site": "Co", "mean": 2.16, "tensor": [[2.42, 0, 0], [0, 2.42, 0], [0, 0, 1.64]]}, {"site": "Cr", "mean": 3.06, "tensor": [[3.34, 0, 0], [0, 3.34, 0], [0, 0, 2.5]]}, {"site": "F", "mean": -1.1, "tensor": [[-1.19, -0.3, 0.04], [-0.35, -1.17, -0.43], [0.02, -0.43, -0.95]]}], "infrared_active_frequencies_cm-1": [75, 84, 96, 129, 136, 209, 211, 275, 290, 335, 385, 428, 504, 508], "permittivity_that_each_adds": [0.0, 0.69, 0.75, 0.01, 0.0, 0.04, 0.19, 0.1, 0.01, 0.07, 0.51, 0.05, 0.43, 0.22], "other_optical_frequencies_cm-1": [51, 73, 110, 128, 136, 212, 216, 216, 221, 273, 282, 344, 380, 419, 420, 421, 499, 517, 517, 576], "highest_polar_longitudinal_frequency_cm-1": 593}, "structure": {"cell": {"a": 5.287, "c": 10.243}, "sites": [["Ag", "2b", 0, 0, 0], ["Co", "2c", "1/3", "2/3", 0.25], ["Cr", "2d", "2/3", "1/3", 0.25], ["F", "12i", 0.0185, 0.373, 0.6481]], "relaxed_in": "r²SCAN+U (U = 2.3 eV on Co and 1 eV on Cr)", "starting_structure": "a calculated one from the Alexandria database"}, "ground_state": {"method": "r²SCAN+U", "program": "dft", "energy_above_hull_meV_per_atom": 29, "magnetic_order": "ferromagnetic", "kind_of_order_is_decided_in_this_method": false}, "notes_on_the_results": {"notes": ["Of the 3.09 that the ions add to the mean permittivity, 0.75 comes from the vibration at 96 cm⁻¹ (kinetic energy 66% Ag and 20% F), 0.69 from that at 84 cm⁻¹ (50% F and 43% Ag) and 0.51 from that at 385 cm⁻¹ (78% F and 15% Co). The polar vibrations' mean frequency, weighted by what each adds and taken over inverse squares, is 126 cm⁻¹.", "The lowest optical vibration's kinetic energy is 51% F, 26% Co and 22% Cr, and the highest one's 57% F and 40% Cr.", "The structure's symmetry forbids piezoelectricity.", "For comparison, the crystal was relaxed again and calculated wholly in PBEsol, with a U of 3.32 eV on Co and 2.8 eV on Cr. Its volume there is 0.5% smaller. Its gap on the k-mesh is then 2.58 eV. That gives a mean electronic permittivity of 2.83 and a static one of 6.12, with the lowest vibration at 47 cm⁻¹. That relaxation, and any run in PBEsol with phonons or Berry phases, count in this record's times, but not in its values.", "The remaining notes are on the crystal's structure and ground state.", "The magnetic order is undecided, since the lowest states are too close to rank with confidence.", "The gap depends on the order: in r²SCAN+U and on the same k-points, another state, with opposed spins and no net moment, has a gap that is 0.14 eV wider."]}, "run_times": {"this_property": ["r²SCAN+U finite-difference Γ-point phonons with their ground state (18 atoms, 48 k-points, spin-polarised): 4.7 min on 16 vCPUs (Intel Xeon).", "r²SCAN+U single point with Berry-phase polarisation (18 atoms, 75 k-points, spin-polarised): 18 s on 4 vCPUs (Intel Xeon).", "r²SCAN+U single point with Berry-phase polarisation, 9 runs (18 atoms, 75 k-points, spin-polarised): 16 to 85 s each on 16 vCPUs, summing to 5.4 min.", "HSE06 single point (18 atoms, 12 k-points, spin-polarised): 1.8 min on 16 vCPUs (Intel Xeon).", "HSE06 DFPT permittivity and Born charges with their ground state (18 atoms, 12 k-points, further k-points of its own for the field's response, spin-polarised): 5.0 min on 16 vCPUs (Intel Xeon).", "PBEsol+U single point, 5 runs (18 atoms, spin-polarised): from 11 s (32 k-points, light settings) to 28 s (196 k-points) on 4 vCPUs (Intel Xeon), summing to 79 s.", "PBEsol+U search for the lowest filling of the orbitals, 2 runs (18 atoms, 12 k-points, spin-polarised, light settings): 8 to 69 s each on 4 vCPUs (Intel Xeon).", "PBEsol+U relaxation (18 atoms, 48 k-points, spin-polarised, 5 steps): 23 s on 4 vCPUs (Intel Xeon).", "PBEsol+U single point with band energies, 3 runs (18 atoms, 196 k-points, spin-polarised): from 16 s (bands at 24 k-points) to 32 s (bands at 37 k-points) on 16 vCPUs (Intel Xeon), summing to 75 s.", "PBEsol+U DFPT Γ-point phonons, permittivity and Born charges with their ground state (18 atoms, 75 k-points, 144-point k-mesh for the field's response in a reduced basis, spin-polarised): 21 min on 16 vCPUs (Intel Xeon).", "Together these used 11 vCPU-hours."]}}